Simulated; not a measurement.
{"fragment": "SiHOC(CF3)(CHC(CF3)(O))", "formula": "SiC5H2O2F6", "face": "Ru(0001)", "about": "Part of a network of reactions for the thermal atomic layer deposition of Ru on itself. The slab was cut from the crystal at rev-vdW-DF2's lattice (a = 2.711, c = 4.276 Å), and is 6.4 Å thick, with its lowest 50% of atoms held. In rev-vdW-DF2's tests of this slab with Cl, CO and an adatom, a finer k-mesh than the energies' moved an energy of adsorption by up to 0.01 eV (0.5%), a wider cell (where the site was the same) by 0.01 eV (0.6%), and more held layers by 0.07 eV (3.3%), where the percentages are of those energies' mean size.", "method": "Plane-wave PAW DFT. rev-vdW-DF2 made the structures and vibrations, from starts that learned potentials proposed, and r²SCAN+rVV10, optB88-vdW and RPBE are single points on those structures. optB88-vdW is close kin to rev-vdW-DF2, so their agreement shows little, and RPBE has no dispersion, so it binds large fragments too weakly. A star marks what is adsorbed. Each fragment is alone in its cell on a clean face, where a film that grows is crowded and rough. Energies are electronic, with no zero-point energy unless they say so. The slab is Ru100, with its lowest 50 atoms held, in a cell of 1.59 nm² by 25 Å, with a dipole correction. Its k-mesh is 2×2 shifted for structures and 3×3 shifted for energies, which are extrapolated from a Gaussian smearing of 0.2 eV. Each energy had a search for lower electronic states. rev-vdW-DF2's also tested for a magnet, and the other methods have spin only where it found one. Free molecules and solids were relaxed in rev-vdW-DF2 too, in cells and meshes of their own, and each method has one cutoff for them and the slab. Atoms count as bonded within 1.22 times the sum of their covalent radii plus 0.1 Å, and hollows of different stacking aren't told apart. Wavenumbers are with the slab held still, so by the reduced mass the stretch of a bond to one of its atoms is too low, by up to about half where that atom is much the lighter.", "search": "The learned potential PET-MAD relaxed 112 starts, which were made by docking it at random sites. It then tried 96 changes to the lowest. Another learned potential relaxed 144 more starts. DFT relaxed 4 of the proposed structures.", "known_errors": ["Against 9 binding energies of H, O and small molecules on Ru, Rh and Ir, derived from measurements, the mean absolute error was 0.33 eV (29% of the mean size) in rev-vdW-DF2, 0.49 (43%) in r²SCAN+rVV10, 0.33 (29%) in optB88-vdW and 0.29 (25%) in RPBE. In rev-vdW-DF2, all of them were too strong. RPBE's error is mostly that of NH₃ and two alkanes, which it binds too weakly or not at all. In rev-vdW-DF2, 7 differences between them of over 0.2 eV (0.61 on average) were 25% off, and 100% had the right sign. So rev-vdW-DF2 missed our pass mark (0.2 eV and 25%, with differences under 50% off and 85% right in sign). Trends between faces are barely tested. No measured case had a halogen, a precursor or a large ligand, or was on Mo or a compound.", "A random 75 early fragments were searched again, about three times as hard and from another seed. In rev-vdW-DF2 that found a state over 0.1 eV lower (3% of a mean formation energy) in 6 of them, by at most 0.8 eV. The larger ones among them had had about 50 to 65 starts on PET-MAD, where later ones have 112."], "first_starts_that_became_something_else_on_PET-MAD": {"cyclo[C(CF3)(CHC(CF3)(O))OSiH]*": 15, "SiOC(CF3)(CHC(CF3)(O))* + H*": 10, "cyclo[C(CF3)(CHC(CF3)(O))OSi]* + H*": 8, "cyclo[C(CF3)CHC(CF3)OSiHO]*": 6, "others": 6}, "formation_energy_eV": {"reaction": "2 H2O(g) + 5 CH4(g) + SiH4(g) + 6 HF(g) → SiHOC(CF3)(CHC(CF3)(O))* + 16 H2(g)", "rev-vdW-DF2": 6.1, "r²SCAN+rVV10": 6.28, "optB88-vdW": 5.93, "RPBE": 10.23, "range": "4.30 eV, 60% of their mean size (0.35 eV without RPBE)", "signs": "agree"}, "in_rev-vdW-DF2": {"bonded": "O to 2 Ru; C to 1 Ru (×2); C to 2 Ru; Si to 3 Ru", "bonds_to_the_slab_Å": {"O1–Ru(s)": [2.18, 2.26], "C2–Ru(s)": [2.11], "C3–Ru(s)": [2.38, 2.48], "C5–Ru(s)": [2.17], "Si7–Ru(s)": [2.33, 2.51, 2.73]}, "own_bonds_Å": {"O1–C2": 1.39, "C2–C3": 1.47, "C3–C5": 1.47, "C5–O6": 1.4, "O6–Si7": 1.68, "Si7–H8": 1.5, "C5–C9": 1.53, "C9–F10": 1.35, "C9–F11": 1.35, "C9–F12": 1.38, "C2–C13": 1.53, "C13–F14": 1.37, "C13–F15": 1.35, "C13–F16": 1.35}, "bader_charge_e": -0.66, "bader_charges_e": {"O1": -0.96, "C2": 0.44, "C3": -0.14, "C5": 0.43, "O6": -1.28, "Si7": 1.74, "C9": 1.72, "F10": -0.61, "F11": -0.64, "F12": -0.65, "C13": 1.73, "F14": -0.64, "F15": -0.64, "F16": -0.61}, "work_function_eV": {"clean": 5.29, "with_it": 5.48}, "d_band_centre_of_the_bonded_atoms_when_clean_eV": -1.46, "largest_move_of_a_slab_atom_Å": 0.13, "wavenumbers_cm-1": "38 48 58 63 70 79 116 131 148 188 212 224 243 289 304 314 323 365 372 404 450 478 502 511 536 549 604 625 676 702 720 754 788 831 888 967 983 1034 1046 1078 1094 1144 1162 1203 1210 1352 2117 3006", "poses_and_their_eV_above_it_on_the_structures_mesh": [["O to 2 Ru; C to 1 Ru (×2); C to 2 Ru; Si to 3 Ru", 0.0], ["O to 1 Ru; C to 1 Ru (×2); C to 2 Ru; H to 1 Ru; Si to 3 Ru", 0.03], ["O to 1 Ru (×2); C to 1 Ru (×3); Si to 3 Ru", 0.07], ["O to 1 Ru; C to 1 Ru (×3); Si to 3 Ru", 0.16]], "structure_Å": "O1 0.00 0.00 1.82; C2 -1.17 -0.72 2.01; C3 -2.49 -0.10 2.05; H4 -3.28 -0.79 2.40; C5 -2.79 1.32 2.27; O6 -1.79 2.07 2.89; Si7 -0.72 2.96 1.96; H8 0.20 3.46 3.03; C9 -4.06 1.59 3.08; F10 -3.89 1.26 4.38; F11 -4.40 2.90 3.04; F12 -5.14 0.87 2.64; C13 -0.97 -1.86 3.01; F14 0.02 -2.73 2.63; F15 -2.09 -2.59 3.19; F16 -0.60 -1.37 4.22; Ru(s) 1.00 -0.99 0.05; Ru(s) -0.27 1.32 0.11; Ru(s) -1.74 -1.07 0.01; Ru(s) -3.06 1.33 0.11; Ru(s) -1.69 3.73 -0.02; Ru(s) 1.05 3.68 0.01"}, "run_times": ["a search for a fragment's poses with the learned potential PET-MAD (116 atoms): 1,621 s on 16 vCPUs (Intel Xeon).", "relaxations with a learned potential, and not DFT (116 atoms): 23 s on one shared H100.", "rev-vdW-DF2 relaxation of a slab, 5 runs (100 to 116 atoms): 82 to 548 s each on 16 vCPUs (AMD EPYC, Intel Xeon).", "rev-vdW-DF2 single point on a slab, with a search for lower electronic states, 2 runs (100 atoms): 47 to 779 s each on 16 vCPUs (AMD EPYC).", "r²SCAN+rVV10 single point on a slab, with a search for lower electronic states, 2 runs (100 to 116 atoms): 266 to 560 s each on 16 vCPUs (AMD EPYC).", "optB88-vdW single point on a slab, with a search for lower electronic states, 2 runs (100 to 116 atoms): 78 to 111 s each on 16 vCPUs (AMD EPYC).", "RPBE single point on a slab, with a search for lower electronic states, 2 runs (100 to 116 atoms): 54 to 98 s each on 16 vCPUs (AMD EPYC).", "a run of the DFT code that needed more memory, 2 runs (116 atoms): 1,077 to 1,205 s each on 16 vCPUs (AMD EPYC).", "rev-vdW-DF2 single point on a slab, with a search for lower electronic states, 2 runs (116 atoms): 863 to 920 s each on 32 vCPUs (Intel Xeon).", "rev-vdW-DF2 force constants of an adsorbate by finite differences in the DFT code, 3 runs (116 atoms): 1,180 to 1,374 s each on 16 vCPUs (AMD EPYC, Intel Xeon)."]}